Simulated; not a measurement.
{"formula": "Zr4Ru3Ir", "space_group": "Pmmm", "property": "Mössbauer parameters", "of": {"nucleus": "193Ir"}, "method": {"name": "r²SCAN", "program": "dft", "known_error": "These runs use's own PAW data, which differ from the ground state's."}, "notes": ["Spin–orbit coupling is left out, which can move the gradients at and beside Ir. In our tests it moved some heavy elements' by next to nothing, and Bi's in Bi₂Se₃ by over half."], "structure": {"cell": {"a": 3.298, "b": 4.598, "c": 9.189}, "sites": [["Zr", "1a", 0, 0, 0], ["Zr", "1c", 0, 0, 0.5], ["Zr", "2r", 0, 0.5, 0.2481], ["Ru", "1f", 0.5, 0.5, 0], ["Ru", "2s", 0.5, 0, 0.2508], ["Ir", "1h", 0.5, 0.5, 0.5]], "relaxed_in": "r²SCAN", "starting_structure": "a calculated one from the Alexandria database"}, "values": {"sites": {"Ir": {"isomer_shift_mm_per_s": 1.57, "quadrupole_splitting_mm_per_s": 1.05, "Vzz_1e21_V_per_m2": 6.81, "asymmetry": 0.15, "Vzz_axis": "along a"}}}, "ground_state": {"method": "r²SCAN", "program": "dft", "energy_above_hull_meV_per_atom": 27, "magnetic_order": "none"}, "notes_on_the_results": {"notes": ["The parameters are for atoms at rest. Velocities are for the γ ray of 73 keV. The splitting has the sign of eQVzz, for the ground level's tabulated quadrupole moment Q of +751 mb (Stone, IAEA, INDC(NDS)-0833, 2021).", "By Löwdin's projections in the DFT code, Ir's d orbitals hold 8.00 electrons, and dxy + dx²−y² − (dxz + dyz)/2 − dz² is −0.07, with z along the axis of Vzz. These counts move charge from anions to cations, so they compare only between sites with like neighbours, and to about 0.03 electron. A positive imbalance makes Vzz more positive, but uneven p orbitals, which aren't counted, often outweigh it.", "The isomer shift is against Ir metal, from the density at the nucleus by a straight line that is fitted to the measured shifts of 7 sites. So few sites make the known error itself unsure, and five of them are complex ions, which we calculated in salts of our own choice."]}, "run_times": {"this_property": ["r²SCAN single point with electric field gradients (8 atoms, 2,808 k-points): 3.2 min on 4 vCPUs (Intel Xeon).", "r²SCAN single point with electric field gradients on a coarser k-mesh as a check (8 atoms, 1,300 k-points): 38 s on 4 vCPUs (Intel Xeon).", "r²SCAN single point (8 atoms, 616 k-points): 60 s on 4 vCPUs (Intel Xeon).", "Together these used 19 vCPU-minutes."]}}